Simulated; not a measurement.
{"title": "On α-AlF₃(11-20), one Al atom takes 3 Me₂amd in exchange for the surface's halide", "sort": "ligand exchange", "process": "A model of a step in thermal atomic layer etching. Materials and reagents are varied systematically, so this pair needn't be a known or workable etch.", "surface": "α-AlF₃(11-20). The reacting atom is one of the top Al atoms, chosen for its low coordination. It starts with 5 F as neighbours, of which 1 F is terminal.", "notation": "Each energy is that of its equation's right side less the left, so it's negative where energy is released. What isn't in square brackets is a gas. Me₂amd is N,N'-dimethylacetamidinate.", "series": [{"series": "On fluorides and fluorinated surfaces, a metal atom takes 3 Me₂amd in exchange for the surface's halide", "what_changes": "the surface", "here": "α-AlF₃(11-20)"}, {"series": "On surfaces of AlF₃, a metal atom takes 3 Me₂amd in exchange for the surface's halide", "what_changes": "the face or the site", "here": "α-AlF₃(11-20)"}, {"series": "On α-AlF₃(11-20), one Al atom takes 3 of an anionic ligand in exchange for the surface's halide", "what_changes": "the ligand", "here": "Me₂amd"}, {"series": "On α-AlF₃(11-20), one Al atom takes one Me₂amd after another", "what_changes": "their number", "here": 3}, {"series": "On fluorides and fluorinated surfaces, a metal atom takes as many Me₂amd as its valence", "what_changes": "the surface", "here": "α-AlF₃(11-20)"}], "method": {"slab": "The slab was cut from the crystal, at r²SCAN+rVV10's lattice, as a stoichiometric and nonpolar one whose ending the learned potential PET-MAD chose. Both its sides were relaxed in r²SCAN+rVV10 before its lowest atoms were held. For this record DFT relaxed all but the 20 held atoms of the slab's 128 (Al₃₂F₉₆), in a periodic cell of 11.85 by 12.49 Å at 69° (1.39 nm²) that is 30 Å high.", "dft": "Plane-wave PAW DFT in our DFT code, with a cutoff of 570 eV (around which the plane waves fade out), the Γ point alone, Gaussian smearing of 0.02 eV and a dipole correction. Each gas is one molecule in a box, at the same cutoff. Structures were converged on r²SCAN+rVV10's own forces, to 0.03 eV/Å unless a doubt says otherwise, by our optimiser, in which a learned potential only chooses the next point. Each energy is then a single point with a search for lower electronic states, magnetic ones included. The values in HSE06-D3(BJ), rev-vdW-DF2, RPBE and ωB97M-V are such single points on r²SCAN+rVV10's structures, and not those methods' own minima or saddles. RPBE has no dispersion term, so can put a state that dispersion binds, as it does a large adsorbed molecule, far too high.", "search": "Each changed surface was searched with the potential PET-MAD-S 1.6, learned from r²SCAN without spin, with D3(BJ) added, in 432 to 480 relaxations from random starts, short hot dynamics, ligands placed anew and hops of anions. Only forms in which every ligand is whole and bonded to the reacting atom, and no other metal atom has moved by over 1.6 Å, were counted. Those counts include a deeper search, from new starts and with more moves of anions, for the surface with 2 Me₂amd on its Al atom and 2 F fewer, the surface with 3 Me₂amd on its Al atom and 3 F fewer and the surface without its Al atom and 3 F. The vacancy was also searched without the limit on moves. Molecules' shapes and spins were searched with the learned potential OrbMol-v2. DFT relaxed the lowest one or few of each, and its own lowest is given. A lower form may exist.", "crystal": "The bulk crystal is AlF₃ in the space group R-3c, relaxed in r²SCAN+rVV10, with a 5×5×5 mesh of k-points."}, "known_errors": ["This sort missed our check against the temperatures at which chlorosilanes and TiCl₄ begin to etch fluoride powders, which tests only an order. Over 17 cases, the energy of an atom's whole removal from one flat face in r²SCAN+rVV10 put 28 of 38 like pairs (74%) in the measured order, where the mark was 75% and chance gives 50%. Those cases rest on seven slabs, and no other ligand or sort of surface was tested.", "A search with twice the effort and another seed led DFT to a form of one of the changed surfaces over 0.1 eV lower in 11 of 46 repeated cases (by up to 1.33 eV). Those repeats were made without any deeper search. On halides, slabs with 1.5 to 2.1 times the atoms changed 12 cases' energies by 0.076 eV on average (2.1% of their mean size), and by at most 0.22. VASP, on the same structures and where it found the same total moments, changed 26 cases' energies by 0.035 eV on average (1.3% of their mean size), and by at most 0.18. A finer k-mesh changed 24 cases' energies by 0.007 eV on average (0.2% of their mean size), and by at most 0.08.", "With two or more ligands on the atom, one search alone can miss a far lower form. ", "Molecules and crystals passed our check of the changes between like cases, against measured or tabulated enthalpies, which include the vibrations that these energies lack. r²SCAN+rVV10's mean errors, with their shares of the enthalpies' mean size, were 0.17 eV (5%) for 19 sublimations of halides, 0.10 eV (9%) for 13 gaseous dimers and adducts, 0.31 eV (33%) for 9 gas reactions that each exchange two to four F for Cl (half of it from InF₃ alone) and 0.33 eV (35%) for 4 reactions that form gaseous acetylacetonates. In the first two groups its values mostly lie above the enthalpies. On r²SCAN+rVV10's structures the four shares were 4, 8, 50 and 52% in HSE06-D3(BJ); 11, 10, 39 and 46% in rev-vdW-DF2; 43, 42, 41 and 53% in RPBE; 4, 5, 35 and 24% in ωB97M-V.", "Energies are electronic ones, extrapolated to no smearing, with no zero-point, thermal or entropy terms and no spin–orbit coupling. They hold for this slab and coverage, and the slab's size wasn't varied for this case.", "These are differences between minima. No barrier was calculated, nor any decomposition of the ligands, and each gas is the one written molecule, though some would condense or form larger ones."], "values": [{"quantity": "energy to take up the last ligand from its acid", "definition": "[the surface with 2 Me₂amd on its Al atom and 2 F fewer] + H(Me₂amd) → [the surface with 3 Me₂amd on its Al atom and 3 F fewer] + HF", "eV": {"r²SCAN+rVV10": 1.57, "HSE06-D3(BJ)": 1.67, "rev-vdW-DF2": 1.66, "RPBE": 3.19, "ωB97M-V": 1.41}, "agreement": "The 4 methods with dispersion agree on the sign, and span 0.26 eV, or 17% of r²SCAN+rVV10's value. RPBE, without dispersion, has the same sign as r²SCAN+rVV10."}, {"quantity": "energy for the atom to leave with its ligands", "definition": "[the surface with 3 Me₂amd on its Al atom and 3 F fewer] → [the surface without its Al atom and 3 F] + Al(Me₂amd)₃", "eV": {"r²SCAN+rVV10": 4.97, "HSE06-D3(BJ)": 4.27, "rev-vdW-DF2": 3.85, "RPBE": -0.61, "ωB97M-V": 5.03}, "agreement": "The 4 methods with dispersion agree on the sign, and span 1.18 eV, or 24% of r²SCAN+rVV10's value. RPBE, without dispersion, has the opposite sign to r²SCAN+rVV10."}, {"quantity": "energy for the atom to leave as its plain halide", "definition": "[the starting surface] → [the surface without its Al atom and 3 F] + AlF₃", "eV": {"r²SCAN+rVV10": 4.28, "HSE06-D3(BJ)": 3.91, "rev-vdW-DF2": 3.52, "RPBE": 2.24, "ωB97M-V": 4.06}, "agreement": "The 4 methods with dispersion agree on the sign, and span 0.76 eV, or 18% of r²SCAN+rVV10's value. RPBE, without dispersion, has the same sign as r²SCAN+rVV10."}, {"quantity": "energy of the whole removal from this site", "definition": "[the starting surface] + 3 H(Me₂amd) → [the surface without its Al atom and 3 F] + Al(Me₂amd)₃ + 3 HF", "eV": {"r²SCAN+rVV10": 5.22, "HSE06-D3(BJ)": 4.64, "rev-vdW-DF2": 4.45, "RPBE": 3.79, "ωB97M-V": 5.0}, "agreement": "The 4 methods with dispersion agree on the sign, and span 0.77 eV, or 15% of r²SCAN+rVV10's value. RPBE, without dispersion, has the same sign as r²SCAN+rVV10."}, {"quantity": "energy of the vacancy's healing", "definition": "[the surface without its Al atom and 3 F] → [the surface without its Al atom and 3 F, with its other metal atoms free to change sites]", "eV": {"HSE06-D3(BJ)": -0.85, "rev-vdW-DF2": -0.84, "RPBE": -0.67, "ωB97M-V": -0.92}}, {"quantity": "energy of the whole removal from the bulk crystal", "definition": "[one Al atom's share of the bulk crystal] + 3 H(Me₂amd) → Al(Me₂amd)₃ + 3 HF", "eV": {"r²SCAN+rVV10": 4.37, "HSE06-D3(BJ)": 3.87, "rev-vdW-DF2": 3.76, "RPBE": 3.36, "ωB97M-V": 4.2}, "agreement": "The 4 methods with dispersion agree on the sign, and span 0.61 eV, or 14% of r²SCAN+rVV10's value. RPBE, without dispersion, has the same sign as r²SCAN+rVV10."}], "notes": ["In the search for the surface with 3 Me₂amd on its Al atom and 3 F fewer, the learned potential met a form 1.78 eV below its own lowest, in which a ligand was no longer bonded to the reacting atom, and which DFT didn't calculate. That form was passed over, so the state may be metastable.", "The energies of leaving and removal are to the vacancy at the atom's own site. Adding the energy of healing gives them once its neighbours have moved."], "states": {"about": "All of these are r²SCAN+rVV10's, unless a key names another method. An atom's number is its place in the cell, and a bonded neighbour is any atom within about 1.3 times the sum of the covalent radii. A slab's gap and edges are those of the whole thin slab at its k-points, surface states and underside included, so they aren't the material's own. Where a molecule has no bound empty level, its LUMO is a state of its box. The dipole is the whole cell's, and is positive where its positive end is on top. Numbers differ from state to state. Positions are those of the reacting atom, its ligands and their bonded neighbours, or of the atoms around a vacancy, with the vacuum along +z.", "each": [{"state": "the starting surface", "formula": "Al₃₂F₉₆", "bonded_neighbours_Å": {"Al32": "F117 1.64, F90 1.76, F87 1.79, F86 1.81, F102 1.83"}, "bonds_that_tie_it_to_the_surface_Å": {"Al32": [1.76, 1.79, 1.81, 1.83]}, "bader_charges_e": {"Al32": 2.65}, "gap_eV": {"r²SCAN+rVV10": 7.12, "HSE06-D3(BJ)": 8.54}, "band_edges_from_the_vacuum_eV": {"r²SCAN+rVV10": {"highest_filled": -10.54, "lowest_empty": -3.43}, "HSE06-D3(BJ)": {"highest_filled": -11.74, "lowest_empty": -3.2}}, "dipole_e_Å": 0.0, "positions_Å": "Al32 2.21 5.83 14.37; F86 1.20 7.26 14.83; F87 0.74 5.15 13.60; F90 2.78 6.72 12.96; F102 3.07 4.34 13.75; F117 3.17 5.92 15.69"}, {"state": "the surface with 2 Me₂amd on its Al atom and 2 F fewer", "formula": "Al₃₂C₈H₁₈N₄F₉₄", "bonded_neighbours_Å": {"Al32": "F102 1.79, F86 1.86, F87 1.88, F90 1.91, N146 1.93, N131 1.96"}, "bonds_that_tie_it_to_the_surface_Å": {"Al32": [1.79, 1.86, 1.88, 1.91]}, "ligands'_bonds_to_metal_atoms_Å": ["Me₂amd: N127–Al24 1.93, N131–Al32 1.96", "Me₂amd: N142–Al24 1.96, N146–Al32 1.93"], "rise_from_its_starting_place_Å": 0.22, "bader_charges_e": {"Al32": 2.62, "N127": -1.41, "N131": -1.42, "N142": -1.42, "N146": -1.41, "sum over the ligands": -1.56}, "gap_eV": {"r²SCAN+rVV10": 3.86, "HSE06-D3(BJ)": 4.7}, "dipole_e_Å": 1.51}, {"state": "the surface with 3 Me₂amd on its Al atom and 3 F fewer", "formula": "Al₃₂C₁₂H₂₇N₆F₉₃", "bonded_neighbours_Å": {"Al32": "F102 1.81, F87 1.87, F86 1.99, N145 1.94, N130 2.01, N160 2.24"}, "bonds_that_tie_it_to_the_surface_Å": {"Al32": [1.81, 1.87, 1.99]}, "ligands'_bonds_to_metal_atoms_Å": ["Me₂amd: N126–Al24 1.94, N130–Al32 2.01", "Me₂amd: N141–Al24 1.99, N145–Al32 1.94", "Me₂amd: N156–Al30 1.94, C158–Al30 2.38, N160–Al30 2.16, N160–Al32 2.24"], "rise_from_its_starting_place_Å": 0.44, "bader_charges_e": {"Al32": 2.59, "N126": -1.44, "N130": -1.38, "N141": -1.39, "N145": -1.41, "N156": -1.45, "N160": -1.39, "sum over the ligands": -2.35}, "gap_eV": {"r²SCAN+rVV10": 3.64, "HSE06-D3(BJ)": 4.65}, "band_edges_from_the_vacuum_eV": {"r²SCAN+rVV10": {"highest_filled": -5.14, "lowest_empty": -1.49}, "HSE06-D3(BJ)": {"highest_filled": -5.7, "lowest_empty": -1.05}}, "dipole_e_Å": 2.2, "positions_Å": "Al24 3.98 2.98 14.58; Al30 0.05 8.76 14.45; Al32 2.17 5.61 14.81; F86 2.74 6.73 13.26; F87 0.79 5.18 13.61; F102 3.05 4.33 13.89; N126 2.55 2.23 15.66; C127 2.62 0.80 16.00; C128 1.83 3.00 16.46; C129 1.12 2.37 17.62; N130 1.81 4.34 16.31; C131 1.82 4.99 17.62; H132 2.99 0.24 15.15; H133 3.31 0.64 16.84; H134 1.66 0.38 16.29; H135 0.50 1.55 17.27; H136 0.45 3.07 18.12; H137 1.82 1.97 18.35; H138 2.56 4.53 18.29; H139 2.11 6.03 17.50; H140 0.86 4.97 18.15; N141 4.71 4.07 16.08; C142 5.48 3.24 17.03; C143 4.59 5.36 16.40; C144 5.32 5.93 17.59; N145 3.77 6.20 15.72; C146 3.77 7.59 16.14; H147 5.34 2.19 16.80; H148 5.15 3.40 18.06; H149 6.55 3.45 16.98; H150 5.81 6.86 17.33; H151 4.59 6.15 18.38; H152 6.07 5.27 17.98; H153 4.76 8.02 16.23; H154 3.30 7.74 17.13; H155 3.20 8.18 15.43; N156 0.95 9.17 16.11; C157 1.24 10.30 16.97; C158 0.74 7.98 16.59; C159 0.45 7.80 18.05; N160 0.61 7.01 15.60; C161 -0.56 6.12 15.90; H162 1.42 11.18 16.36; H163 2.14 10.11 17.57; H164 0.40 10.52 17.64; H165 -0.27 8.56 18.35; H166 0.06 6.82 18.29; H167 1.36 7.97 18.64; H168 -1.42 6.72 16.21; H169 -0.34 5.36 16.64; H170 -0.82 5.60 14.99"}, {"state": "H(Me₂amd)", "formula": "C₄H₁₀N₂", "other_starts_relaxed_by_dft_lie_higher_by_eV": [0.05], "bonded_neighbours_Å": {"H1": "N2 1.00"}, "bader_charges_e": {"H1": 0.39, "N6": -1.24}}, {"state": "HF", "formula": "HF", "bonded_neighbours_Å": {"H1": "F2 0.92"}, "bader_charges_e": {"H1": 0.72, "F2": -0.72}}, {"state": "the surface without its Al atom and 3 F", "formula": "Al₃₁F₉₃", "other_starts_relaxed_by_dft_lie_higher_by_eV": [0.06, 0.1, 0.26, 0.53], "bonded_neighbours_Å": {"F113": "Al21 1.68", "F85": "Al16 1.67", "Al21": "F113 1.68, F88 1.82, F90 1.83, F87 1.83, F101 1.85, F89 1.87", "Al30": "F112 1.61, F73 1.71, F83 1.71, F108 1.75", "Al24": "F116 1.61, F106 1.71, F98 1.71, F104 1.71"}, "gap_eV": {"r²SCAN+rVV10": 6.67, "HSE06-D3(BJ)": 8.06}, "dipole_e_Å": 0.44, "positions_Å": "Al21 15.94 7.26 12.10; Al24 15.96 2.72 14.42; Al30 12.26 8.63 14.19; F85 12.39 5.20 13.55; F113 14.55 6.82 12.94"}, {"state": "Al(Me₂amd)₃", "formula": "AlC₁₂H₂₇N₆", "bonded_neighbours_Å": {"Al1": "N32 1.99, N6 1.99, N17 1.99, N2 1.99, N36 1.99, N21 1.99, C4 2.42, C34 2.42, C19 2.42"}, "bader_charges_e": {"Al1": 2.55, "N2": -1.42, "N6": -1.42, "N17": -1.42, "N21": -1.42, "N32": -1.42, "N36": -1.42}, "homo_lumo_gap_eV": {"r²SCAN+rVV10": 4.02, "HSE06-D3(BJ)": 4.25}, "positions_Å": "Al1 10.33 9.35 9.61; N2 10.95 10.86 10.74; C3 11.96 11.88 10.86; C4 10.08 10.56 11.69; C5 9.90 11.29 12.98; N6 9.37 9.49 11.34; C7 8.26 9.01 12.12; H8 12.56 11.87 9.96; H9 12.64 11.71 11.71; H10 11.54 12.89 10.97; H11 8.88 11.66 13.06; H12 10.06 10.61 13.82; H13 10.59 12.13 13.07; H14 7.45 9.74 12.21; H15 8.55 8.72 13.14; H16 7.85 8.13 11.63; N17 11.86 9.25 8.34; C18 12.35 9.67 7.06; C19 12.45 8.31 9.07; C20 13.76 7.68 8.71; N21 11.71 8.02 10.13; C22 12.15 7.15 11.19; H23 13.37 10.07 7.10; H24 12.34 8.86 6.32; H25 11.70 10.46 6.68; H26 13.68 7.20 7.73; H27 14.07 6.95 9.44; H28 14.53 8.45 8.62; H29 11.36 7.12 11.95; H30 12.32 6.12 10.86; H31 13.06 7.49 11.68; N32 9.02 10.31 8.46; C33 8.49 11.59 8.10; C34 8.47 9.17 8.08; C35 7.32 9.08 7.13; N36 9.08 8.14 8.65; C37 8.80 6.76 8.33; H38 8.47 11.76 7.02; H39 7.47 11.75 8.47; H40 9.12 12.37 8.54; H41 6.46 9.64 7.52; H42 7.01 8.06 6.94; H43 7.58 9.55 6.17; H44 9.49 6.14 8.90; H45 7.78 6.46 8.60; H46 8.95 6.52 7.27"}, {"state": "AlF₃", "formula": "AlF₃", "bonded_neighbours_Å": {"Al1": "F4 1.63, F3 1.63, F2 1.63"}, "bader_charges_e": {"Al1": 2.6, "F4": -0.87}}, {"state": "the surface without its Al atom and 3 F, with its other metal atoms free to change sites", "formula": "Al₃₁F₉₃", "other_starts_relaxed_by_dft_lie_higher_by_eV": [0.0, 0.1], "bonded_neighbours_Å": {"F88": "Al30 1.76, Al21 1.79", "F85": "Al16 1.80, Al30 1.84", "Al30": "F113 1.63, F88 1.76, F73 1.78, F85 1.84, F83 1.87", "F100": "Al24 1.64", "Al27": "F111 1.62, F108 1.68, F109 1.72, F107 1.72"}, "gap_eV": {"r²SCAN+rVV10": 6.77, "HSE06-D3(BJ)": 8.18}, "dipole_e_Å": 0.13}]}, "run_times": ["r²SCAN+rVV10 relaxation in our DFT code, with the learned potential PET-MAD choosing the steps, 11 runs (124 to 170 atoms): 43 to 172 s each on 16 vCPUs (AMD EPYC, Intel Xeon).", "r²SCAN+rVV10 single point in our DFT code, with a search for lower electronic states, 11 runs (124 to 170 atoms): 50 to 162 s each on 16 vCPUs (AMD EPYC, Intel Xeon).", "search for low forms with the learned potential PET-MAD and D3(BJ), 9 runs (124 to 170 atoms): 1,479 to 6,457 s each on 16 vCPUs (AMD EPYC, Intel Xeon).", "search for low forms with the learned potential PET-MAD and D3(BJ) (128 atoms): 2,065 s on 32 vCPUs (Intel Xeon).", "rev-vdW-DF2 single point in our DFT code, with a search for lower electronic states, 5 runs (124 to 170 atoms): 34 to 252 s each on 16 vCPUs (AMD EPYC, Intel Xeon).", "RPBE single point in our DFT code, with a search for lower electronic states, 5 runs (124 to 170 atoms): 24 to 78 s each on 16 vCPUs (AMD EPYC, Intel Xeon).", "HSE06-D3(BJ) single point in our DFT code, with a search for lower electronic states, 3 runs (124 to 128 atoms): 11 s each on one H200.", "ωB97M-V single point in our DFT code, with a search for lower electronic states, 3 runs (124 to 128 atoms): 23 to 42 s each on one H200.", "HSE06-D3(BJ) single point in our DFT code, with a search for lower electronic states, 2 runs (156 to 170 atoms): 16 to 17 s each on one H100.", "ωB97M-V single point in our DFT code, with a search for lower electronic states, 2 runs (156 to 170 atoms): 31 to 37 s each on one H100.", "search for a molecule's low forms with the learned potential OrbMol-v2, 4 runs (2 to 46 atoms): 16 to 192 s each on 8 vCPUs (AMD EPYC, Intel Xeon).", "r²SCAN+rVV10 relaxation of a molecule in our DFT code, with the learned potential OrbMol-v2 choosing the steps, 5 runs (2 to 46 atoms): 12 to 126 s each on 16 vCPUs (AMD EPYC).", "r²SCAN+rVV10 single point of a molecule in our DFT code, with a search for lower electronic states, 4 runs (2 to 16 atoms): 29 to 47 s each on 8 vCPUs (AMD EPYC).", "rev-vdW-DF2 single point of a molecule in our DFT code, with a search for lower electronic states, 3 runs (2 to 16 atoms): 18 to 47 s each on 8 vCPUs (AMD EPYC).", "RPBE single point of a molecule in our DFT code, with a search for lower electronic states, 3 runs (2 to 16 atoms): 9 to 29 s each on 8 vCPUs (AMD EPYC).", "HSE06-D3(BJ) single point of a molecule in our DFT code, with a search for lower electronic states, 2 runs (16 to 46 atoms): 27 to 147 s each on 16 vCPUs (AMD EPYC).", "ωB97M-V single point of a molecule in our DFT code, with a search for lower electronic states (16 atoms): 129 s on 16 vCPUs (AMD EPYC).", "HSE06-D3(BJ) single point of a molecule in our DFT code, with a search for lower electronic states, 2 runs (2 to 4 atoms): 19 to 20 s each on 8 vCPUs (AMD EPYC).", "ωB97M-V single point of a molecule in our DFT code, with a search for lower electronic states, 2 runs (2 to 4 atoms): 63 to 66 s each on 8 vCPUs (AMD EPYC).", "r²SCAN+rVV10 single point of a molecule in our DFT code, with a search for lower electronic states (46 atoms): 91 s on 16 vCPUs (AMD EPYC).", "rev-vdW-DF2 single point of a molecule in our DFT code, with a search for lower electronic states (46 atoms): 65 s on 16 vCPUs (Intel Xeon).", "RPBE single point of a molecule in our DFT code, with a search for lower electronic states (46 atoms): 68 s on 16 vCPUs (Intel Xeon).", "a run of our DFT code that needed more memory (46 atoms): 228 s on 16 vCPUs (Intel Xeon).", "ωB97M-V single point of a molecule in our DFT code, with a search for lower electronic states (46 atoms): 664 s on 32 vCPUs (AMD EPYC 9755).", "r²SCAN+rVV10 single point of the bulk crystal in our DFT code, with a search for lower electronic states (8 atoms): 4 s on 16 vCPUs (AMD EPYC).", "rev-vdW-DF2 single point of the bulk crystal in our DFT code, with a search for lower electronic states (8 atoms): 4 s on 16 vCPUs (AMD EPYC).", "RPBE single point of the bulk crystal in our DFT code, with a search for lower electronic states (8 atoms): 3 s on 16 vCPUs (AMD EPYC).", "HSE06-D3(BJ) single point of the bulk crystal in our DFT code, with a search for lower electronic states (8 atoms): 42 s on 16 vCPUs (AMD EPYC).", "ωB97M-V single point of the bulk crystal in our DFT code, with a search for lower electronic states (8 atoms): 23 s on one H200."]}